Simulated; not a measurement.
{"formula": "Cs6Au2Br3Cl", "space_group": "C2/m", "property": "electric field gradients and quadrupole couplings", "method": {"name": "r²SCAN+rVV10", "program": "dft", "known_error": "These runs use's own PAW data, which differ from the ground state's."}, "notes": ["The gradients are for atoms at rest. Vzz is the tensor's principal value of largest size. A coupling is the size of eQVzz/h, for the isotope's tabulated quadrupole moment Q (Stone, IAEA, INDC(NDS)-0833, 2021). A site's number counts its element's sites in the structure's order.", "Spin–orbit coupling is left out, which can move the gradients at and beside Au. In our tests it moved some heavy elements' by next to nothing, and Bi's in Bi₂Se₃ by over half.", "The remaining notes are on the crystal's structure and ground state.", "In our tests on compounds of Rh, Ir, Pd, Pt or Au with oxygen or a halogen, the gap in r²SCAN+rVV10 was typically 30 to 50% narrower than HSE06's, which may itself be too wide."], "structure": {"cell": {"a": 22.041, "b": 5.038, "c": 10.136, "beta": 103.49}, "sites": [["Cs", "4i", 0.1632, 0, 0.5842], ["Cs", "4i", 0.1668, 0, 0.0851], ["Cs", "4i", 0.4999, 0, 0.7411], ["Au", "4i", 0.3335, 0, 0.1648], ["Br", "2a", 0, 0, 0], ["Br", "4i", 0.332, 0, 0.6636], ["Cl", "2c", 0, 0, 0.5]], "relaxed_in": "r²SCAN+rVV10", "starting_structure": "a calculated one from the Alexandria database"}, "values": {"sites": {"Cs1": {"Vzz_1e21_V_per_m2": -1.2, "asymmetry": 0.13, "isotope": "133Cs", "quadrupole_coupling_size_MHz": 0.1, "highest_NQR_line_MHz": 0.021}, "Cs2": {"Vzz_1e21_V_per_m2": -0.24, "asymmetry": 0.11, "isotope": "133Cs", "quadrupole_coupling_size_MHz": 0.02, "highest_NQR_line_MHz": 0.004}, "Cs3": {"Vzz_1e21_V_per_m2": 1.18, "asymmetry": 0.09, "isotope": "133Cs", "quadrupole_coupling_size_MHz": 0.098, "highest_NQR_line_MHz": 0.021}, "Au": {"Vzz_1e21_V_per_m2": 0.31, "asymmetry": 0.22, "Vzz_axis": "at 44° to its shortest bond (to Cs)", "isotope": "197Au", "quadrupole_coupling_size_MHz": 4.14, "highest_NQR_line_MHz": 2.09}, "Br1": {"Vzz_1e21_V_per_m2": 0.53, "asymmetry": 0.51, "isotope": "79Br", "quadrupole_coupling_size_MHz": 3.97, "highest_NQR_line_MHz": 2.07}, "Br2": {"Vzz_1e21_V_per_m2": 0.4, "asymmetry": 0.07, "isotope": "79Br", "quadrupole_coupling_size_MHz": 3.02, "highest_NQR_line_MHz": 1.51}, "Cl": {"Vzz_1e21_V_per_m2": 0.131, "asymmetry": 0.63, "isotope": "35Cl", "quadrupole_coupling_size_MHz": 0.26, "highest_NQR_line_MHz": 0.138}}}, "ground_state": {"method": "r²SCAN+rVV10", "program": "dft", "energy_above_hull_meV_per_atom": 67, "magnetic_order": "none"}, "notes_on_the_results": {"notes": ["By Löwdin's projections in the DFT code, Au's d orbitals hold 9.83 electrons, and dxy + dx²−y² − (dxz + dyz)/2 − dz² is 0.00, with z along the axis of Vzz. These counts move charge from anions to cations, so they compare only between sites with like neighbours, and to about 0.03 electron. A positive imbalance makes Vzz more positive, but uneven p orbitals, which aren't counted, often outweigh it.", "The gradient at Au is less sure than the known error says. Those of linear gold(I) were 11 to 38% too small, and those of square-planar gold(III) up to 1.9 mm/s off, most of all where the measured one is near zero."]}, "run_times": {"this_property": ["r²SCAN+rVV10 single point with electric field gradients (12 atoms, 80 k-points): 41 s on 4 vCPUs (Intel Xeon).", "r²SCAN+rVV10 single point (12 atoms, 80 k-points): 11 s on 16 vCPUs (AMD EPYC).", "Together these used 5.7 vCPU-minutes."]}}